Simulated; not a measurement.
{"formula": "LuIrGe", "space_group": "Pnma", "property": "relaxed structure and formation energy", "method": {"name": "r²SCAN", "program": "dft", "known_error": "On alloys and other crystals with few anions or none in our tests, it missed measured formation enthalpies by 0.05 eV per atom and volumes by 1.5% on average. Its competing phases and elements may have used any of our builds. Put on one zero, their energies agreed within 0.13 meV per atom in nine of ten, but about one magnetic run in fifty ended in another state."}, "notes": ["A learned potential took the relaxation's first steps, and DFT finished it. No distortion of lower symmetry was looked for, except any that an order of spins or orbitals brings, so the crystal may be unstable against one.", "The values with spin–orbit coupling rest on a further run, with no atom moved. All the others leave it out.", "The hull is built from a list of measured and predicted phases of these elements, in the same method. Most of those were relaxed by a learned potential and then loosely by DFT, which in a few left the potential's cell as it was.", "In our tests the cohesive energies of 22 transition metals missed by 0.4 eV per atom on average, and a compound carries its elements' errors in proportion.", "The states at the Fermi level are averaged over about 0.1 eV.", "The formation energy is relative to hcp Lu (ferromagnetic in r²SCAN, unlike the real metal; the moments lower that metal by about 25 meV per Lu atom), fcc Ir and diamond Ge."], "structure": {"cell": {"a": 6.697, "b": 4.215, "c": 7.554}, "sites": [["Lu", "4c", 0.0099, 0.25, 0.1907], ["Ir", "4c", 0.1612, 0.25, 0.5626], ["Ge", "4c", 0.2883, 0.25, 0.8851]], "relaxed_in": "r²SCAN", "before_relaxation": {"source": "a measured one from the Crystallography Open Database", "space_group": "Pnma", "cell": {"a": 6.681, "b": 4.202, "c": 7.544}, "sites": [["Lu", "4c", 0.0098, 0.25, 0.1899], ["Ir", "4c", 0.162, 0.25, 0.5618], ["Ge", "4c", 0.2882, 0.25, 0.8848]]}}, "values": {"formation_energy_eV_per_atom": -1.015, "energy_above_hull_meV_per_atom": 0, "cohesive_energy_eV_per_atom": 6.13, "band_gap_eV": 0.0, "states_at_fermi_level_per_eV_per_atom": 0.28, "unenhanced_sommerfeld_coefficient_mJ_per_K2_per_mol_of_atoms": 0.65, "density_g_per_cm3": 13.7, "volume_Å3_per_atom": 17.77, "magnetic_order": "none", "formation_energy_with_spin_orbit_eV_per_atom": -1.013, "band_gap_with_spin_orbit_eV": 0.0, "states_at_fermi_level_with_spin_orbit_per_eV_per_atom": 0.27, "dimensions_of_bonding": 3, "is_polar": false, "nearest_neighbours_Å": {"Ir–Ge": 2.52, "Lu–Ge": 2.9}, "neighbours": {"Lu": "5 Ge (2 at 2.90, 2 at 2.96 and 1 at 2.97 Å), 6 Ir at 2.99 to 3.20 Å and 4 Lu (2 at 3.47 and 2 at 3.57 Å) [1 more Ge at 3.53 Å]", "Ir": "4 Ge (2 at 2.52, 1 at 2.53 and 1 at 2.58 Å), 6 Lu at 2.99 to 3.20 Å and 2 Ir at 3.16 Å", "Ge": "4 Ir (2 at 2.52, 1 at 2.53 and 1 at 2.58 Å) and 5 Lu (2 at 2.90, 2 at 2.96 and 1 at 2.97 Å) [1 more Lu at 3.53 Å]"}, "shortest_distances_of_other_pairs_Å": {"Ge–Ge": 3.92}, "lowest_mixture_of_other_formulas": [{"formula": "Lu3Ir2Ge3", "space_group": "Cmcm", "share_of_atoms": 0.533, "formation_energy_eV_per_atom": -0.984, "structure_is_from": "the Materials Project"}, {"formula": "Lu4Ir7Ge6", "space_group": "Im-3m", "share_of_atoms": 0.378, "formation_energy_eV_per_atom": -0.94, "structure_is_by_analogy": true}, {"formula": "LuIr", "space_group": "Pm-3m", "share_of_atoms": 0.089, "formation_energy_eV_per_atom": -1.013, "structure_is_from": "the Materials Project"}], "energy_above_that_mixture_meV_per_atom": -45}, "measured": ["Measured at an unlisted temperature: a = 6.681 Å, b = 4.202 Å and c = 7.544 Å (Rodewald and Pöttgen, Solid State Sciences 5, 487, 2003; COD 1537052). The relaxed volume is 0.7% larger. In the measured cell, the relaxed fractional coordinates put every atom within 0.01 Å of its measured place.", "Measured: volume 17.65 Å³/atom (diffraction)."], "notes_on_the_results": {"notes": ["Learned potentials relaxed some other structures of this formula and put them higher, and DFT didn't calculate them. The nearest is in space group P-62m, and is estimated to lie about 75 meV per atom higher.", "The relaxed crystal is itself among the listed phases, one from the Materials Project, and the Materials Project or the COD lists a sample in its space group.", "No lower state came from starting with parallel spins.", "Its electrons could fill whole bands, but these overlap the next by at least 0.77 eV."]}, "run_times": {"relaxation_and_ground_state": ["r²SCAN single point, 4 runs (12 atoms): from 16 s (160 k-points, light settings) to 28 s (160 k-points, spin-polarised, light settings) on 4 vCPUs (AMD EPYC), summing to 88 s.", "r²SCAN single point (12 atoms, 432 k-points): 13 s on 16 vCPUs (AMD EPYC).", "r²SCAN relaxation (12 atoms, 200 k-points, 5 steps): 13 s on 16 vCPUs (AMD EPYC).", "r²SCAN single point with band energies (12 atoms, 224 k-points, bands at 198 k-points): 16 s on 16 vCPUs (AMD EPYC).", "r²SCAN single point with density of states (12 atoms, 108 k-points, 864-point k-mesh for the density of states): 14 s on 16 vCPUs (AMD EPYC).", "r²SCAN+SOC single point with density of states (12 atoms, 108 k-points, 864-point k-mesh for the density of states): 51 s on 16 vCPUs (AMD EPYC).", "Together these used 34 vCPU-minutes."]}}